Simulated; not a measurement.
{"formula": "Sc6GaSn2", "space_group": "P-62m", "property": "magnetic moments under pressure", "method": {"name": "r²SCAN, from cells of slightly less and more volume with the shape and atoms relaxed, at 0 K", "program": "dft", "known_error": "In our tests of r²SCAN on three strongly magnetic metals, the net moment's fall with pressure was within 12% of the measured one in two of them, but three times too small in YFe₂, and in 29 crystals whose d ln m/d ln V was 1 or more, another meta-GGA found no magnetic order in half, and typically differed by a factor of two in the rest."}, "notes": ["The values leave out spin–orbit coupling.", "The remaining notes are on the crystal's structure and ground state.", "r²SCAN can give a metal moments that are too large, or that the real one lacks, and can choose the wrong order."], "structure": {"cell": {"a": 7.686, "c": 4.057}, "sites": [["Sc", "3f", 0.4045, 0, 0], ["Sc", "3g", 0.7564, 0, 0.5], ["Ga", "1a", 0, 0, 0], ["Sn", "2d", "1/3", "2/3", 0.5]], "relaxed_in": "r²SCAN", "starting_structure": "a calculated one from the Alexandria database"}, "values": {"log_moment_slope_with_log_volume": 0.11, "hydrostatic_bulk_modulus_GPa": 73.0}, "ground_state": {"method": "r²SCAN", "program": "dft", "energy_above_hull_meV_per_atom": 0, "magnetic_order": "ferromagnetic"}, "notes_on_the_results": {"notes": ["With 2% less and more volume (steps of 0.02 in ln V), and the shape and atoms relaxed, in the same magnetic order, the pressure changes by +1.52 and −1.40 GPa, which is a bulk modulus of 73.0 GPa. Each 1% of volume changes a by 0.28% and c by 0.45%.", "The integral of the spin density's size, which is 0.63 μB per atom, changes by −0.23% when squeezed and by +0.22% when stretched, so d ln m/d ln V is 0.11. The net moment changes by +0.001 and −0.002 μB per formula unit."]}, "run_times": {"this_property": ["r²SCAN relaxation in a fixed cell, 5 runs (9 atoms, 588 k-points, spin-polarised): from 27 s (2 steps) to 61 s (3 steps) on 16 vCPUs (Intel Xeon), summing to 3.5 min."]}}